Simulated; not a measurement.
{"formula": "La3AlC", "space_group": "Pm-3m", "property": "Raman spectrum", "method": {"name": "harmonic modes at Γ, from force constants by perturbation theory in r²SCAN", "program": "The DFT code, with our own scripts for the modes and their symmetries", "known_error": "In our tests on 8 metals, half of 23 measured Raman lines were met within 2.1%, but three were 13 to 15% off; none of those crystals had an imaginary mode at Γ."}, "notes": ["The k-points can move a metal's low modes far: in our tests a denser mesh raised one by half in one metal, and made a large imaginary one real in another."], "caution": "Some of these results are doubtful; see the notes after them.", "structure": {"cell": {"a": 5.219}, "sites": [["La", "3c", 0, 0.5, 0.5], ["Al", "1a", 0, 0, 0], ["C", "1b", 0.5, 0.5, 0.5]], "relaxed_in": "r²SCAN", "starting_structure": "a calculated one from the Materials Project"}, "values": {"lines_allowed_by_symmetry": 0, "strongest_line_cm-1": null, "strongest_line_percent_of_area": null, "strongest_line_efficiency_1e-9_per_cm_per_sr": null, "total_efficiency_1e-9_per_cm_per_sr": null, "lines": [], "optical_modes_by_where_symmetry_allows_them": {"infrared": "3T1u", "neither Raman nor infrared": "T2u"}}, "ground_state": {"method": "r²SCAN", "program": "dft", "energy_above_hull_meV_per_atom": 37, "magnetic_order": "none"}, "notes_on_the_results": {"notes": ["There is no first-order Raman line. Weaker scattering by pairs of phonons isn't calculated.", "No strongest line or area counts as a value, since the structure is unstable as calculated.", "An imaginary frequency means that in r²SCAN the crystal would distort along that vibration. Moving the atoms along the vibration at 261i cm⁻¹ would lower the space group to P4mm, R3m or Amm2, or further, depending on how its components are combined.", "An imaginary mode, T1u at 261i cm⁻¹, isn't Raman-active, and so isn't among the lines.", "Its harmonic spectrum, by frozen waves, has a mode of 249i cm⁻¹ at Γ, so the crystal may distort at 0 K, and all of this is for the undistorted structure."]}, "run_times": {"this_property": ["r²SCAN DFPT Γ-point phonons with their ground state (5 atoms, 686 k-points): 78 s on 16 vCPUs (AMD EPYC)."]}}